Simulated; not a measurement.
{"step": "Ir(CH2CHCH2)(CO)3* → Ir(CH2CHCH)(CO)3* + H*", "covered_by": "CO*, 14 in the cell, or 7.7 a nm²", "face": "Ir(211)", "about": "Part of a network of reactions for the thermal atomic layer deposition of Ir on itself. The slab was cut from the crystal at rev-vdW-DF2's lattice (a = 3.859 Å), and is 8.5 Å thick, with its lowest 50% of atoms held. It has (111) terraces three atoms wide, between (100) steps. In rev-vdW-DF2's tests of this slab with Cl, CO and an adatom, a finer k-mesh than the energies' moved an energy of adsorption by up to 0.008 eV (0.4%), a wider cell (where the site was the same) by 0.009 eV (0.5%), and more held layers by 0.02 eV (1.2%), where the percentages are of those energies' mean size.", "method": "Plane-wave PAW DFT in our DFT code. rev-vdW-DF2 made the structures and vibrations, from starts that learned potentials proposed, and r²SCAN+rVV10, optB88-vdW and RPBE are single points on those structures. optB88-vdW is close kin to rev-vdW-DF2, so their agreement shows little. RPBE has no dispersion, so it binds large fragments too weakly, to the slab and to each other. A star marks what is adsorbed. Energies are electronic, with no zero-point energy unless they say so. PET-MAD ran with D3 dispersion. The slab is Ir120, with its lowest 60 atoms held, in a cell of 1.82 nm² by 27.5 Å, with a dipole correction. Its k-mesh is 2×2 shifted for structures and 2×2 shifted for energies, which are extrapolated from a Gaussian smearing of 0.2 eV. Each energy had a search for lower electronic states. rev-vdW-DF2's also tested for a magnet, and the other methods have spin only where it found one. In a bond or a structure the slab's atoms are marked (s) and the layer's (l), and z is from the slab's highest atom under the layer alone. Atoms count as bonded within 1.22 times the sum of their covalent radii plus 0.1 Å, and hollows of different stacking aren't told apart. Wavenumbers are with the slab held still, so by the reduced mass the stretch of a bond to one of its atoms is too low, by up to about half where that atom is much the lighter. The layer is held still too, so the stretch of a heavy atom's bond to one of its light atoms can be several times too low. The layer's copies are spectators, and whatever the equation names is added to them. Every structure has that same count, which stay whole on the slab but are arranged anew, and its energy is taken against the layer alone, as its own search arranged it, which needn't be the lowest way. What is added can squeeze the spectators into the rest of a small cell, which can cost more than on a wide face at this coverage. Only a metal atom that is added, bare or in a complex, may bond to spectators, and not if one of its ligands is their like. Any other bond to one counts as another species, and so as another step. Whether such a layer would form, or last at a process's temperature, isn't tested here. Each reactant and product is at its lowest found, in a cell of its own with the whole layer. But Ir(CH2CHCH2)(CO)3* was sought by landing the free molecule, so a lower form may lie behind a barrier. A path may pass through such a form, and the values still count from the given one.", "the_layer_alone_in_rev-vdW-DF2": {"copies_by_their_bonds": {"C to 1 Ir": 14}}, "search": "The learned potential PET-MAD began 36 scans and 80 guesses with the bonds half made, tried tops in 96 further arrangements of the spectators, and refined the lowest. DFT tried 1 of its lowest paths, and a lower one may exist. Moves between sites, of the spectators too, are taken to be faster than the step.", "known_errors": ["Against 15 barriers of small molecules on Ru, Rh, Ir and NiAl, derived from measurements (three are those of functionals that match molecular beams, one of them RPBE), the mean absolute error was 0.41 eV (46% of the mean size) in rev-vdW-DF2, 0.50 (55%) in r²SCAN+rVV10, 0.35 (39%) in optB88-vdW and 0.16 (18%) in RPBE. On average rev-vdW-DF2 put the 7 from the gas 0.56 eV (77%) too low, the 5 splittings on the surface 0.29 eV (31%) too low and the 3 recombinations 0.28 eV (22%) too high. In rev-vdW-DF2, 29 differences between them of over 0.2 eV (0.87 on average) were 58% off, and 86% had the right sign. So rev-vdW-DF2 missed our pass mark (0.2 eV and 25%, with differences under 50% off and 85% right in sign). RPBE met it. Trends between faces are barely tested. No measured case had a halogen, a precursor or a large ligand, or was on Mo or a silicide.", "In all 26 whole reactions that were checked against tabulated enthalpies (of metal halides, carbonyls and RuO₄), all four methods put the way from the gaseous precursor to the film too far uphill, by a mean 1.6 to 1.9 eV a molecule (47% to 57% of the mean size). Their spread doesn't show this error, and how it's shared among the steps is unknown.", "That check is of clean faces. Among spectators only two values were checked, water's binding among O on Ru and CO's barrier to burning among O on Rh (with 0.44 of a layer, against the measured 0.5), and the mean absolute error was 0.18 eV (20% of the mean size) in rev-vdW-DF2, 0.33 (37%) in r²SCAN+rVV10, 0.18 (21%) in optB88-vdW and 0.27 (30%) in RPBE. These are too few for a pass.", "A lower arrangement may exist. A fragment that is no step's reactant has seldom had such a start.", "Of 161 random states and tops on covered faces, a search twice as long from another seed found one lower by over 0.1 eV for 29 (18%), by 1.12 eV at most, and only a higher one for 25. It found one for 1 of the 2 that had none.", "In 14 random cases with no spin in the narrower cells, VASP's r²SCAN+rVV10 gave the saddles' heights over their two ends within 0.008 eV of this program's on average (1.0% of their mean size), and 0.04 eV at worst."], "outcome": "On the lowest proposed path DFT couldn't converge this step's saddle, so the barrier is only an estimate, which may be too high or too low. The top is no stationary point: DFT relaxed it with its reacting coordinates held where PET-MAD's path was highest, and with springs on any other bond within the adsorbate that was about to part. ", "entrance": "PET-MAD pressed the molecule through the layer onto the slab and lifted it off in several ways, and DFT relaxed only the highest point of the lowest one or two, with the height of its centre held and springs that keep its bonds from stretching far, which can raise it. A point whose layer then moved by over 0.8 Å is passed over, so the easiest way in may be lower. It lay 5.2 Å from the slab, and at -0.19 eV against the free molecule in rev-vdW-DF2. So no clear barrier over the gas was seen, but the potential may hide one further in.", "in_rev-vdW-DF2": {"apart": {"Ir(CH2CHCH2)(CO)3*": "Ir to 4 Ir; C to 1 Ir (×3); C to 2 Ir; H to 1 Ir"}, "at_the_top": {"bonds_to_the_slab_Å": {"Ir1–Ir(s)": [2.75, 2.77, 2.81], "C2–Ir(s)": [2.04, 2.15], "H4–Ir(s)": [1.64], "C5–Ir(s)": [2.26], "C10–Ir(s)": [2.05, 2.23], "O11–Ir(s)": [2.25]}, "own_bonds_Å": {"C2–C5": 1.43, "Ir1–C7": 2.17, "C5–C7": 1.49, "Ir1–C10": 2.06, "C10–O11": 1.24, "Ir1–C12": 1.89, "C12–O13": 1.15, "Ir1–C14": 1.91, "C14–O15": 1.15}, "bader_charge_e": -0.2, "bader_charges_e": {"Ir1": 0.55, "C2": -0.24, "C5": -0.06, "C7": -0.08, "C10": 0.55, "O11": -1.03, "C12": 1.02, "O13": -1.06, "C14": 0.94, "O15": -1.1}, "work_function_eV": {"the_layer_alone": 6.36, "with_it": 5.98}, "wavenumbers_cm-1": "716i 53 65 74 92 101 125 147 169 195 229 264 298 319 368 378 399 432 466 470 481 506 533 561 584 598 645 781 813 890 959 1086 1113 1169 1205 1365 1417 1494 1988 2020 2051 2935 3006 3033 3133", "to_the_nearest_spectators_Å": ["H3–C(l) 2.25", "H6–O(l) 2.39", "H4–O(l) 2.70"]}}, "notes": ["In RPBE the reactant lies above the free molecule at this structure, so barriers and rates from that state mean little there."], "doubts": ["Some of these results are doubtful; see the notes after them."], "notes_on_the_results": {"doubts": ["In rev-vdW-DF2 3 of 7 starts of Ir(CH2CHCH2)(CO)3* didn't stay as they were. The lowest of those became Ir(CH2CHCH2)(CO)2* + CO*, 0.14 eV below the given state, which may be short-lived.", "On PET-MAD 8 of 56 starts of Ir(CH2CHCH2)(CO)3* broke up, so it may split where it reaches the slab, as most of those starts put it in a ready hole in the layer. Its state is only the lowest that stayed whole.", "In rev-vdW-DF2 2 of 6 starts of Ir(CH2CHCH2)(CO)3* on the clean face didn't stay as they were. The lowest of those became Ir(CH2CHCH2)(CO)* + 2 CO*, 1.50 eV below the given state, which may be short-lived.", "On PET-MAD 45 of 112 starts of Ir(CH2CHCH2)(CO)3* on the clean face broke up, so it may split as it lands. Its state is only the lowest that stayed whole."]}, "run_times": ["a search for a fragment's layers with the learned potential PET-MAD (196 atoms): 5,091 s on 16 vCPUs (AMD EPYC).", "anneals by molecular dynamics, and relaxations with a learned potential, and not DFT (148 atoms): 40 s on one shared H100.", "relaxations with a learned potential, and not DFT (148 atoms): 1 s on one shared H100.", "rev-vdW-DF2 relaxation of a slab in our DFT code, 4 runs (148 atoms): 504 to 1,521 s each on 16 vCPUs (AMD EPYC, Intel Xeon).", "rev-vdW-DF2 single point on a slab in our DFT code, with a search for lower electronic states, 4 runs (148 to 163 atoms): 121 to 881 s each on 16 vCPUs (AMD EPYC, Intel Xeon).", "a search for a fragment's poses with the learned potential PET-MAD (135 atoms): 3,996 s on 16 vCPUs (Intel Xeon).", "a search for a step's saddles with the learned potential PET-MAD, 2 runs (135 to 163 atoms): 2,915 to 6,374 s each on 16 vCPUs (AMD EPYC, Intel Xeon).", "a search for a fragment's poses among spectators with the learned potential PET-MAD (163 atoms): 1,888 s on 16 vCPUs (AMD EPYC).", "rev-vdW-DF2 search for a saddle and its ends in our DFT code, with the learned potential PET-MAD choosing the steps (163 atoms): 4,637 s on 16 vCPUs (Intel Xeon).", "r²SCAN+rVV10 single point on a slab in our DFT code, with a search for lower electronic states, 2 runs (148 to 163 atoms): 468 to 689 s each on 16 vCPUs (Intel Xeon).", "optB88-vdW single point on a slab in our DFT code, with a search for lower electronic states, 2 runs (148 to 163 atoms): 105 to 170 s each on 16 vCPUs (AMD EPYC, Intel Xeon).", "RPBE single point on a slab in our DFT code, with a search for lower electronic states, 2 runs (148 to 163 atoms): 102 to 196 s each on 16 vCPUs (Intel Xeon).", "rev-vdW-DF2 force constants of an adsorbate by finite differences in our DFT code, 3 runs (163 atoms): 1,817 to 2,292 s each on 16 vCPUs (AMD EPYC, Intel Xeon)."]}